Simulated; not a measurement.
{"stack_from_the_bottom_up": "Cu(111) | Ru2Al3(110)", "subject": "The electrical resistance and the adhesion of a clean, sharp join of two conductors, as at the floor of a via in a chip's wiring.", "series": ["Sharp joins with Cu(111) (what changes is the other conductor, and with it the match of the lattices)", "Sharp joins with Ru2Al3(110) (what changes is the other conductor, and with it the match of the lattices)"], "method": {"structure": "Plane-wave PAW r²SCAN in our DFT code, at 0 K, with a smooth cutoff centred on 450 eV and no spin–orbit coupling. The slab has 110 atoms and 64 Å², with vacuum beyond it and a dipole correction. Its crystals share one plane lattice, at which each bulk was relaxed along the normal. Each lead's outer planes keep that bulk's spacing, and the upper ones move as one block. The rest was relaxed with 12 k-points in the plane and 0.2 eV of Gaussian smearing, without spin.", "search": "The learned potentials PET-MAD-XS and PET-MAD proposed forms, in 360 relaxations and short anneals. Those varied each crystal's translation and twin, and the number of each lead's atoms at its face (by whole formula units), which come from or go to its bulk. 2 of 2 independent searches ended within 0.01 J/m² of PET-MAD's lowest. r²SCAN relaxed 6 forms, and the lowest that kept both leads' crystals whole is given. The faces, their terminations and orientation, and the repeat were chosen, and not searched. The interfaces were kept sharp, so mixing and reaction weren't tried.", "resistance": "Landauer transmission at zero bias between two semi-infinite perfect crystals, from plane-wave PAW DFT in our DFT code, in r²SCAN, PBEsol and LAK (the meta-GGA of Lebeda, Aschebrock and Kümmel), all on one structure. The junction's potential comes from a slab of 220 atoms, with about 15 Å or more of each crystal, k-points that span 38 Å or more, a Gaussian smearing of 0.1 eV and no search for lower electronic states. Each crystal's potential comes from a bulk run of its own. The plane waves fade out smoothly around 450 eV in r²SCAN, 360 eV in PBEsol and 570 eV in LAK. The conductance per area, G, is averaged over the electrons' energies at 300 K, with the atoms at rest, and is summed over 86 inequivalent k-points in r²SCAN, on a fixed mesh of 14×12. With G₁ and G₂ the perfect crystals' ballistic conductances, the specific resistance is 1/G − (1/G₁ + 1/G₂)/2, a formula that takes the arriving electrons' directions to be randomised. 1 fΩ m² is 10⁻¹⁵ Ω m².", "adhesion": "The work of adhesion parts two materials. A bare lead is left with a perfect, pure face, for which any atoms come from or go to its bulk. Each half keeps the stack's plane lattice, and was shaken and relaxed by r²SCAN, with no search for reconstructions. The energies are single points with 26 k-points and 0.15 eV of smearing, extrapolated to none, each with a search for lower electronic states, which tries other magnetic orders in r²SCAN only. PBEsol and RPBE use r²SCAN's structures, scaled evenly to their own mean volume of the two leads."}, "checks_and_errors": {"resistance": "This method missed its lab check. On sharp joins of 27 pairs of elemental metals, the main method differed from the resistances measured in cold, mostly sputtered multilayers by a factor of 1.8 on average, with 16 too high, and several off by over threefold. A magnet counted by a quarter of the sum of its two spins' resistances. Without the 4 pairs that mix most in those samples the mean factor was 1.6. Where two pairs' measurements differ by over 75%, it ordered them rightly 83% of the time. Through a layer of h-BN it was many orders of magnitude under the one measurement, whose transferred sheet may not have been in clean contact. We found no usable measurement for a conducting liner, a residue or a compound's join. As a second code, SIESTA with TBtrans repeated 88 of our smaller junctions in PBEsol, on the same structures and by the same formula. Of those, 53 had a liner or residue, and 81 were drawn at random. It gave no result on 2 more. It hadn't finished 2 more. Our DFT code's whole resistance differed from SIESTA's by a median 1.9%, and by at most 17%.", "adhesion": "Works of adhesion missed our lab check, on 12 similar pairs, nearly all with Cu. Clean cells at 0 K differed from the measurements, most of which were made hot, by 99% of their size on average (10 too high).", "our_tests_of_these_stacks": "In 12 stacks, longer leads with refined k-points moved the resistance by under 4%, but by 9% through graphene. In eight, denser k-points moved the work by under 1%. Relaxing 4 Å more of each lead moved the work by up to 3%, and the resistance by up to 4% in six joins and by 5, 9 and 21% through three crystalline films. In 12 joins drawn at random, a search of twice the effort from another seed found a form over 0.01 J/m² lower once, by 0.02 J/m². Another orientation can change both values far more. ", "limits": "A real join is often rough, mixed or contaminated. A small repeat has no widely spaced misfit dislocations, and fixes the crystals' orientation and strain."}, "layers_in_r²SCAN": {"lower Cu": {"crystal": "fcc", "surface_cells": 12, "principal_strains_in_the_plane_percent": [-0.8, -2.5], "strain_along_the_normal_percent": 1.1}, "upper Ru2Al3": {"crystal": "Os2Al3 type", "surface_cells": 2, "principal_strains_in_the_plane_percent": [2.6, 0.8], "strain_along_the_normal_percent": -0.9, "least_angle_between_its_closest_rows_and_those_of_the_crystal_below_deg": 11}, "atoms_added_to_the_lower_and_the_upper_lead's_perfect_face": [0, 0]}, "resistance": {"by_method": {"r²SCAN": {"specific_resistance_fOhm_m2": 1.68, "conductance_per_fOhm_m2": 0.3208, "perfect_crystal's_ballistic_conductance_per_fOhm_m2": {"lower Cu": 1.12, "upper Ru2Al3": 0.504}, "percent_of_channels_reflected": {"lower Cu": 71.3, "upper Ru2Al3": 36.3}, "percent_that_must_reflect_for_want_of_a_channel_at_the_same_wavevector_of_this_cell": {"lower Cu": 55.0, "upper Ru2Al3": 0.0}, "change_in_the_resistance_on_every_other_k_point_percent": -3.0}, "PBEsol": {"specific_resistance_fOhm_m2": 1.63, "conductance_per_fOhm_m2": 0.3281, "perfect_crystal's_ballistic_conductance_per_fOhm_m2": {"lower Cu": 1.11, "upper Ru2Al3": 0.514}, "percent_of_channels_reflected": {"lower Cu": 70.6, "upper Ru2Al3": 36.1}, "percent_that_must_reflect_for_want_of_a_channel_at_the_same_wavevector_of_this_cell": {"lower Cu": 54.0, "upper Ru2Al3": 0.0}, "change_in_the_resistance_on_every_other_k_point_percent": -2.0}, "LAK": {"specific_resistance_fOhm_m2": 1.74, "conductance_per_fOhm_m2": 0.3138, "perfect_crystal's_ballistic_conductance_per_fOhm_m2": {"lower Cu": 1.12, "upper Ru2Al3": 0.501}, "percent_of_channels_reflected": {"lower Cu": 71.9, "upper Ru2Al3": 37.3}, "percent_that_must_reflect_for_want_of_a_channel_at_the_same_wavevector_of_this_cell": {"lower Cu": 55.0, "upper Ru2Al3": 0.0}, "change_in_the_resistance_on_every_other_k_point_percent": -2.0}}, "range_across_methods_as_percent_of_their_mean": 6.8, "what_it_adds_to_a_via_of_10_by_10_nm_in_r²SCAN_ohm": 16.8, "specific_resistance_if_the_join_scattered_every_electron_at_random_from_r²SCAN's_leads_fOhm_m2": 1.44}, "adhesion": {"lower Cu | upper Ru2Al3": {"work_of_adhesion_J_m2": {"r²SCAN": 3.0, "PBEsol": 3.17, "RPBE": 2.32}, "work_functions_of_the_parted_faces_in_r²SCAN_eV": {"lower half": 4.93, "upper half": 4.58}}}, "other_low_forms": [{"r²SCAN_energy_over_the_given_form_J_m2": 0.005, "r²SCAN_specific_resistance_fOhm_m2": 1.66}], "bonds_and_charges_in_r²SCAN": {"lower Cu | upper Ru2Al3": {"spacing_of_the_two_first_layers_A": 2.23, "their_ranges_of_heights_A": [0.28, 0.21], "pairs_of_the_two_materials": {"Cu-Al": {"shortest_A": 2.43, "within_3.04_A": {"per_nm2": 26.4, "mean_A": 2.66}}, "Cu-Ru": {"shortest_A": 2.45, "within_3.32_A": {"per_nm2": 21.8, "mean_A": 2.77}}}, "atoms_at_the_interface": {"lower Cu": {"Cu": {"atoms": 12, "mean_bader_charge_e": -0.16}}, "upper Ru2Al3": {"Al": {"atoms": 6, "mean_bader_charge_e": 1.8}, "Ru": {"atoms": 4, "mean_bader_charge_e": -2.17}}}}, "the leads' deeper relaxed planes": {"lower Cu": {"Cu": {"atoms": 24, "mean_bader_charge_e": 0.0}}, "upper Ru2Al3": {"Al": {"atoms": 12, "mean_bader_charge_e": 1.93}, "Ru": {"atoms": 8, "mean_bader_charge_e": -2.91}}}, "net_bader_charge_e_per_nm2": {"lower Cu": -3.0, "upper Ru2Al3": 3.0}}, "structure": {"about": "The relaxed slab. Its first 24 atoms and its next 20 are perfect crystal, which the lower and the upper lead continue.", "cell_A": [[7.5261, 0.0, 0.0], [2.5322, 8.5421, 0.0], [0.0, 0.0, 33.0]], "atoms_A": [["Cu", 2.504, 2.762, 8.588], ["Cu", 8.781, 4.897, 8.588], ["Cu", 7.533, 7.033, 8.588], ["Cu", 3.752, 0.626, 8.588], ["Cu", 5.012, 2.762, 8.588], ["Cu", 3.764, 4.897, 8.588], ["Cu", 2.515, 7.033, 8.588], ["Cu", 6.261, 0.626, 8.588], ["Cu", 7.521, 2.762, 8.588], ["Cu", 6.273, 4.897, 8.588], ["Cu", 5.024, 7.033, 8.588], ["Cu", 1.243, 0.626, 8.588], ["Cu", 1.248, 3.452, 6.5], ["Cu", 7.526, 5.588, 6.5], ["Cu", 6.277, 7.724, 6.5], ["Cu", 2.496, 1.317, 6.5], ["Cu", 3.757, 3.452, 6.5], ["Cu", 2.508, 5.588, 6.5], ["Cu", 8.786, 7.724, 6.5], ["Cu", 5.005, 1.317, 6.5], ["Cu", 6.265, 3.452, 6.5], ["Cu", 5.017, 5.588, 6.5], ["Cu", 3.768, 7.724, 6.5], ["Cu", 7.514, 1.317, 6.5], ["Al", 5.132, 2.794, 23.536], ["Al", 6.398, 7.065, 23.536], ["Al", 7.797, 1.966, 23.536], ["Al", 9.063, 6.237, 23.536], ["Al", 3.734, 7.893, 23.536], ["Al", 2.468, 3.622, 23.536], ["Ru", 3.044, 1.119, 23.536], ["Ru", 4.31, 5.39, 23.536], ["Ru", 5.954, 0.198, 23.536], ["Ru", 7.22, 4.469, 23.536], ["Al", 4.499, 0.659, 25.691], ["Al", 5.765, 4.93, 25.691], ["Al", 9.696, 8.373, 25.691], ["Al", 8.43, 4.102, 25.691], ["Al", 3.101, 5.757, 25.691], ["Al", 1.835, 1.486, 25.691], ["Ru", 4.943, 7.526, 25.691], ["Ru", 3.677, 3.255, 25.691], ["Ru", 7.853, 6.604, 25.691], ["Ru", 6.587, 2.333, 25.691], ["Cu", 6.2, 0.686, 14.946], ["Cu", 5.061, 2.812, 14.876], ["Cu", 3.898, 4.925, 14.902], ["Cu", 2.538, 7.084, 14.935], ["Cu", 1.191, 0.62, 14.885], ["Cu", 7.589, 2.801, 14.834], ["Cu", 6.426, 4.942, 14.911], ["Cu", 5.059, 7.016, 14.674], ["Cu", 3.639, 0.705, 14.95], ["Cu", 2.506, 2.869, 14.868], ["Cu", 8.861, 5.039, 14.85], ["Cu", 7.479, 7.181, 14.72], ["Cu", 5.009, 1.365, 12.797], ["Cu", 3.782, 3.507, 12.784], ["Cu", 2.566, 5.651, 12.771], ["Cu", 8.828, 7.796, 12.771], ["Cu", 7.522, 1.373, 12.787], ["Cu", 6.293, 3.509, 12.775], ["Cu", 5.065, 5.616, 12.708], ["Cu", 3.778, 7.785, 12.738], ["Cu", 2.493, 1.383, 12.787], ["Cu", 1.274, 3.527, 12.764], ["Cu", 7.561, 5.653, 12.743], ["Cu", 6.291, 7.811, 12.681], ["Cu", 3.758, 2.067, 10.689], ["Cu", 2.521, 4.205, 10.674], ["Cu", 8.801, 6.342, 10.678], ["Cu", 7.557, 8.481, 10.657], ["Cu", 6.271, 2.067, 10.69], ["Cu", 5.023, 4.19, 10.663], ["Cu", 3.784, 6.338, 10.66], ["Cu", 2.529, 8.48, 10.667], ["Cu", 1.25, 2.072, 10.679], ["Cu", 7.534, 4.203, 10.669], ["Cu", 6.293, 6.341, 10.65], ["Cu", 5.028, 8.483, 10.655], ["Al", 4.547, 0.567, 17.218], ["Al", 5.72, 5.024, 17.235], ["Al", 9.806, 8.409, 17.07], ["Al", 8.375, 4.035, 17.025], ["Al", 2.987, 5.746, 17.064], ["Al", 1.909, 1.547, 17.032], ["Ru", 4.881, 7.587, 17.047], ["Ru", 3.757, 3.252, 17.084], ["Ru", 7.939, 6.551, 17.049], ["Ru", 6.486, 2.357, 17.074], ["Al", 6.402, 7.069, 19.19], ["Al", 5.132, 2.801, 19.277], ["Al", 9.077, 6.233, 19.248], ["Al", 7.805, 1.973, 19.2], ["Al", 2.456, 3.626, 19.208], ["Al", 3.729, 7.91, 19.243], ["Ru", 4.269, 5.414, 19.234], ["Ru", 3.04, 1.135, 19.231], ["Ru", 7.234, 4.463, 19.229], ["Ru", 5.996, 0.186, 19.232], ["Al", 5.763, 4.928, 21.382], ["Al", 4.503, 0.665, 21.384], ["Al", 8.436, 4.104, 21.389], ["Al", 9.699, 8.372, 21.402], ["Al", 1.829, 1.489, 21.386], ["Al", 3.1, 5.764, 21.404], ["Ru", 3.668, 3.262, 21.384], ["Ru", 4.949, 7.528, 21.382], ["Ru", 6.598, 2.331, 21.382], ["Ru", 7.849, 6.608, 21.383]]}, "run_times": ["r²SCAN relaxation of a bulk crystal, in our DFT code, 2 runs (1 to 5 atoms): 5 to 29 s each on 8 vCPUs (AMD EPYC).", "r²SCAN relaxation of the bulk crystals on their common plane lattice, in our DFT code (1 atoms): 57 s on 16 vCPUs (AMD EPYC).", "search for the stack's forms with the learned potentials PET-MAD-XS and PET-MAD, 2 runs (110 atoms): 374 to 426 s each on 16 vCPUs (AMD EPYC).", "r²SCAN relaxation of the stack, in our DFT code, 6 runs (108 to 110 atoms): 179 to 284 s each on 16 vCPUs (AMD EPYC).", "r²SCAN single point of a strained bulk crystal, in our DFT code (1 atoms): 117 s on 16 vCPUs (Intel Xeon).", "r²SCAN single point, in our DFT code, 2 runs (110 atoms): 616 to 1,995 s each on 32 vCPUs (AMD EPYC, Intel Xeon).", "r²SCAN relaxation of one of the parted halves, in our DFT code, 2 runs (50 to 60 atoms): 38 to 67 s each on 16 vCPUs (Intel Xeon).", "r²SCAN single point, in our DFT code, 2 runs (50 to 60 atoms): 199 to 378 s each on 16 vCPUs (AMD EPYC).", "PBEsol relaxation of a bulk crystal, in our DFT code (1 atoms): 5 s on 8 vCPUs (AMD EPYC).", "PBEsol relaxation of a bulk crystal, in our DFT code (5 atoms): 41 s on 16 vCPUs (Intel Xeon).", "PBEsol single point, in our DFT code, 2 runs (50 to 60 atoms): 106 to 508 s each on 16 vCPUs (AMD EPYC, Intel Xeon).", "RPBE relaxation of a bulk crystal, in our DFT code (1 atoms): 5 s on 8 vCPUs (AMD EPYC).", "RPBE relaxation of a bulk crystal, in our DFT code (5 atoms): 35 s on 16 vCPUs (Intel Xeon).", "RPBE single point, in our DFT code, 2 runs (50 to 60 atoms): 288 to 754 s each on 16 vCPUs (Intel Xeon).", "PBEsol single point, in our DFT code (110 atoms): 25 s on one H100.", "RPBE single point, in our DFT code (110 atoms): 30 s on one H100.", "r²SCAN transmission in our DFT code, 2 runs (220 atoms): 91 s each on one H100.", "PBEsol transmission in our DFT code (220 atoms): 75 s on one H100.", "LAK transmission in our DFT code (220 atoms): 122 s on one H100."]}